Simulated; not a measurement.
{"formula": "CaSi(BO3)2", "space_group": "R-3", "property": "point defect", "of": {"defect": "B vacancy"}, "method": {"name": "HSE06 supercell at one k-point, with the atoms held where r²SCAN left them after a search in PBEsol, and corrected for its size", "program": "VASP 6.6.1, with our DFT code for the band gap and the permittivities, and pydefect 0.10.1 for the correction"}, "notes": ["Charges from +3 to −3 were calculated, in a supercell of 110 atoms whose images lie 10.6 Å apart. There, at one mean-value k-point, away from Γ, VASP relaxed 40 defect structures with PBEsol, and then, with r²SCAN, the best at each charge that the defect held. A relaxation stops, often at its first step in the second functional, once it is predicted to gain under 4 meV more in the first or 8 meV in the second, and that gain is counted. One that runs out of steps may have up to 50 meV left. The size correction (after Kumagai and Oba) uses a static permittivity of 7.3 to 9.0 by axis.", "Each charge's spin was chosen at a k-point that splits degenerate levels, and in PBEsol unless another came close there, so a higher one may be the true one. Only the nearest neighbours are listed, so longer bonds may be left out.", "The remaining notes are on the crystal's structure and ground state.", "The gap in r²SCAN is typically 20 to 30% too narrow, by our tests."], "caution": "Some of these results are doubtful; see the notes after them.", "structure": {"cell": {"a": 4.616, "c": 15.314}, "sites": [["Ca", "3a", 0, 0, 0], ["Si", "3b", 0, 0, 0.5], ["B", "6c", 0, 0, 0.2307], ["O", "18f", 0.0102, 0.4048, 0.9016]], "relaxed_in": "r²SCAN", "starting_structure": "a calculated one from the Open Quantum Materials Database"}, "values": {"host_band_gap_eV": 7.85, "stable_charges": [3, 2, 1, -1, -2, -3], "transition_levels": [{"charges": "+3/+2", "above_valence_band_eV": 0.19, "below_conduction_band_eV": 7.66}, {"charges": "+2/+1", "above_valence_band_eV": 1.22, "below_conduction_band_eV": 6.63}, {"charges": "+1/-1", "above_valence_band_eV": 3.23, "below_conduction_band_eV": 4.63}, {"charges": "-1/-2", "above_valence_band_eV": 3.65, "below_conduction_band_eV": 4.2}, {"charges": "-2/-3", "above_valence_band_eV": 3.98, "below_conduction_band_eV": 3.87}]}, "ground_state": {"method": "r²SCAN", "program": "our DFT code", "energy_above_hull_meV_per_atom": 68, "magnetic_order": "none"}, "notes_on_the_results": {"notes": ["VASP then ran HSE06 on seven of the defect's structures and on the perfect cell, with the atoms held. Those are the states that were stable in r²SCAN or might become so, and the hybrid hasn't tested any other charge. The valence-band top is the perfect cell's highest level, moved by r²SCAN's step from its k-point to the true top, and the gap of 7.9 eV is HSE06's by our DFT code.", "As the Fermi level rises through the gap, the defect's charge goes from +3 to +2, then +1, then −1, then −2, then −3. (+3/+2) lies 0.19 eV above the valence-band top and 7.66 eV below the conduction-band bottom. (+2/+1) lies 1.22 eV above the valence-band top and 6.63 eV below the conduction-band bottom. (+1/−1) lies 3.23 eV above the valence-band top and 4.63 eV below the conduction-band bottom. It takes more than one electron at once (negative U), and there the charge 0 lies 0.23 eV higher. (−1/−2) lies 3.65 eV above the valence-band top and 4.20 eV below the conduction-band bottom. (−2/−3) lies 3.98 eV above the valence-band top and 3.87 eV below the conduction-band bottom.", "Counting from the valence-band top, the study from r²SCAN's energies, in the same gap, has (+3/+2) at 0.11 eV; (+2/+1) at 1.30 eV; (+1/−1) at 2.99 eV; (−1/−2) at 3.74 eV; (−2/−3) at 4.23 eV.", "At a charge of −3, its 3 nearest O (at first 1.37 Å away) move about 0.25 Å outwards. At a charge of −2, with one unpaired electron and 87% of the atoms' spin on two O, its 3 nearest O (at first 1.37 Å away) move about 0.2 Å outwards. At a charge of −1, with two unpaired electrons and 87% of the atoms' spin on three O, its 3 nearest O (at first 1.37 Å away) move about 0.15 Å outwards. At a charge of +1, one O atom nearby moves 1.3 Å, into the empty site, and then has 2 O at 1.43 to 1.48 Å. At a charge of +2, with one unpaired electron and 95% of the atoms' spin on three O, one O atom nearby moves 1.3 Å, into the empty site, and then has 2 O at 1.35 to 1.38 Å.", "At a charge of +3, HSE06 leaves a force of 1.7 eV/Å, net of any in the perfect cell, on an atom, so that state might gain up to some tenths of an eV by relaxing.", "At a charge of −1 or above, the vacancy's holes can bond the anions around it in many ways. So further starting structures brought those anions together, or moved one towards the empty site. The most promising new structures, if any, were also relaxed in r²SCAN, and count where it finds them clearly lower. A still lower one isn't ruled out. That near the valence-band top, and at so high a charge, (+3/+2) may not lie in the gap at all, given the error of the correction for the cell's size.", "In the study in r²SCAN, the last hole at a charge of +3 is bound hardly more deeply, if at all, than one that traps itself in the perfect crystal, which gains 0.94 eV with its self-interaction avoided. So it may belong or pass to the host, and that charge may not be stable. HSE06 often makes so wide a gap too narrow, by a few tenths of an eV or, in the widest, by over 2 eV, so levels may lie further from one edge or both than is given, and one just inside the true gap may be missed."], "on_the_method": {"known_error": "This sort of defect wasn't checked systematically, but donors' levels deeper than 0.1 eV were 0.3 eV from measured ones on average, and anion vacancies' 0.5 eV."}}, "run_times": {"this_property": ["Our DFT code, r²SCAN single point (10 atoms, 100 k-points): 5 s on 4 vCPUs (AMD EPYC).", "Our DFT code, HSE06 single point with band energies (10 atoms, 4×4×4 k-mesh, bands at 2 k-points): 29 s on 16 vCPUs (AMD EPYC).", "Our DFT code, r²SCAN single point with band energies (10 atoms, 200 k-points, bands at 4 k-points): 9 s on 4 vCPUs (AMD EPYC).", "Our DFT code, r²SCAN DFPT Γ-point phonons, permittivity and Born charges with their ground state (10 atoms, 100 k-points, further k-points of its own for the field's response): 13 s on 16 vCPUs (AMD EPYC).", "pydefect, finite-size charge corrections, 48 runs: 2 to 3 s each on 4 vCPUs, summing to 2.0 min.", "Its runs, timed or not, include those on the perfect crystal, and the semilocal search for the defect's structures."]}}